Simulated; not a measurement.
{"formula": "NaBiMgCl6", "space_group": "P-31c", "property": "electric field gradients and quadrupole couplings", "method": {"name": "r²SCAN+rVV10", "program": "dft", "known_error": "In our tests on 74 crystals, 83 quadrupole couplings of various elements lay typically 10% from the measured ones, and within 25% four times in five, though small ones can be far off."}, "notes": ["The gradients are for atoms at rest. Vzz is the tensor's principal value of largest size. A coupling is the size of eQVzz/h, for the isotope's tabulated quadrupole moment Q (Stone, IAEA, INDC(NDS)-0833, 2021, and for Bi arXiv:2503.19488). The gradients are calculated with harder PAW data than usual, which can change the gradients at elements other than Bi by about a tenth.", "Spin–orbit coupling is left out, which can move the gradients at and beside Bi. In our tests it moved some heavy elements' by next to nothing, and Bi's in Bi₂Se₃ by over half.", "The remaining notes are on the crystal's structure and ground state.", "Without spin–orbit coupling, the gap in r²SCAN+rVV10 of a compound of Pb, Bi or Po can be far wider than the real one, as it is in PbTe and Bi₂Te₃.", "With spin–orbit coupling a gap in r²SCAN+rVV10 is usually too narrow, so it needn't be nearer the real one than the gap without."], "caution": "Some of these results are doubtful; see the notes after them.", "values": {"sites": {"Na": {"Vzz_1e21_V_per_m2": 0.012, "asymmetry": 0.0, "isotope": "23Na", "quadrupole_coupling_size_MHz": 0.031, "highest_NQR_line_MHz": 0.015}, "Bi": {"Vzz_1e21_V_per_m2": 4.56, "asymmetry": 0.0, "Vzz_axis": "along c", "isotope": "209Bi", "quadrupole_coupling_size_MHz": 46.5, "highest_NQR_line_MHz": 7.75}, "Mg": {"Vzz_1e21_V_per_m2": 0.0}, "Cl": {"Vzz_1e21_V_per_m2": -8.41, "asymmetry": 0.81, "isotope": "35Cl", "quadrupole_coupling_size_MHz": 16.6, "highest_NQR_line_MHz": 9.17}}}, "structure": {"cell": {"a": 6.669, "c": 11.983}, "sites": [["Na", "2b", 0, 0, 0], ["Bi", "2c", "1/3", "2/3", 0.25], ["Mg", "2d", "2/3", "1/3", 0.25], ["Cl", "12i", 0.0247, 0.3635, 0.6285]], "relaxed_in": "r²SCAN+rVV10", "starting_structure": "a calculated one from the Alexandria database"}, "ground_state": {"method": "r²SCAN+rVV10", "program": "dft", "energy_above_hull_meV_per_atom": 1, "magnetic_order": "none"}, "notes_on_the_results": {"notes": ["By Löwdin's projections, Bi's p orbital along the axis of Vzz holds 0.58 electrons, and the two across it 0.61 each on average. These counts move charge from anions to cations, so they compare only between sites with like neighbours, and to about 0.03 electron. In our tests an imbalance of under 0.2 electron followed the gradient poorly.", "At Mg, Vzz is under 0.005 in size, and is counted as zero.", "Where the asymmetry is near 1, Vzz's sign and axis say little."]}, "run_times": {"this_property": ["r²SCAN+rVV10 single point with electric field gradients (18 atoms, 144 k-points, 800 eV cutoff): 65 s on 16 vCPUs (Intel Xeon).", "r²SCAN+rVV10 single point (18 atoms, 144 k-points): 25 s on 16 vCPUs (Intel Xeon).", "Together these used 24 vCPU-minutes."]}}